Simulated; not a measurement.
{"formula": "CsSr(N3)3", "space_group": "C2/c", "property": "lattice thermal conductivity", "of": {"temperature_K": 300}, "method": {"name": "the phonons' Boltzmann equation with three-phonon, four-phonon and isotope scattering, and wave-like tunnelling between branches, on forces from r²SCAN", "program": "The DFT code, phono3py 4.13 and FourPhonon 1.3, with our own scripts for the force constants", "known_error": "In our tests near 300 K, some in PBEsol, crystals that were too anharmonic for this method or had imaginary modes came out at 0.3 to 4 times the measured value."}, "notes": ["Wavevectors q are in the reciprocal axes of the conventional cell.", "The remaining notes are on the crystal's structure and ground state.", "r²SCAN makes azides too stable beside N₂. So an azide can seem stable though the real one would release energy by giving off N₂.", "The gap in r²SCAN is typically 20 to 30% too narrow, by our tests."], "caution": "Some of these results are doubtful; see the notes after them.", "values": {"conductivity_W_per_m_K": null}, "structure": {"cell": {"a": 9.162, "b": 10.19, "c": 9.04, "beta": 120.03}, "sites": [["Cs", "4e", 0, 0.2971, 0.25], ["Sr", "4e", 0, 0.7393, 0.25], ["N", "4a", 0, 0, 0], ["N", "8f", 0.0603, 0.1039, 0.5486], ["N", "8f", 0.1742, 0.4149, 0.6516], ["N", "8f", 0.1964, 0.4854, 0.102], ["N", "8f", 0.2181, 0.3842, 0.053]], "relaxed_in": "r²SCAN", "starting_structure": "a measured one from the Crystallography Open Database"}, "ground_state": {"method": "r²SCAN", "program": "dft", "energy_above_hull_meV_per_atom": 36, "magnetic_order": "none"}, "notes_on_the_results": {"notes": ["The conductivity isn't settled, since the calculation gives its phonons a mean width of 17.5% of their frequencies, counting none as over 100%, which is too wide for the method, whose limit is 8%. That width may be the method's error, since the crystal has stiff bonds, with phonons up to 2230 cm⁻¹, and where such bonds swing, as in a molecular ion, this method can overstate four-phonon scattering. Without four-phonon scattering, whose calculated rates are unsure once they are so high, the mean width would be 5.0%. The fitted force constants give no imaginary phonon.", "The solution itself came to 0.68 W/(m K), as a mean over directions. That and the figures below may be far off, and count as no values. In our tests, crystals that were too anharmonic mostly came out at 0.4 to 0.9 times their measured conductivities, but CuI at 4 times. The force constants were fitted to the forces in 70 randomly displaced supercells, with Born charges found by perturbation theory with r²SCAN.", "By direction, the solution came to 0.53 W/(m K) along a, 0.88 along b and 0.62 along c, and its principal values are 0.53, 0.64 and 0.88. The lowest lies 5° from a.", "The heat capacity is 1.74 MJ/(m³ K). In displacements as large as classical thermal motion's, the cubic forces are 18% of the harmonic ones. The strongest bonds set that figure, which says little of a loosely held atom. Over all the modes, most of which carry little heat, the phonons' widths are on average 17.5% of their frequencies, and would be 5.0% without four-phonon scattering. Four-phonon collisions make 35% of the scattering of those that carry the heat.", "Half of the heat is carried by phonons below 32 cm⁻¹, and nine tenths below 90, in a spectrum that reaches 2230 and whose widest gap runs from 671 to 1387. Half is carried by free paths of over 7.4 nm, in modes that hold 0.43% of the heat capacity. Half is carried by phonons that are faster than 1.9 km/s, and half by those that live longer than 4.4 ps. These medians follow whichever modes still carry the heat, so more scattering can raise them.", "By frequency, in steps of 20 cm⁻¹ from zero, the shares of the heat are 19, 48, 12, 9, 4, 2 and 1%, with 4% above 140. By branch, counted from the lowest at each wavevector, the first 6 carry 21, 28, 23, 2, 3 and 5%, and the other 60 together 20%.", "These are the 8 modes with the largest shares of the heat on this mesh of 250 wavevectors, each with its number of equivalent wavevectors, its frequency, speed and lifetime, and their joint share: branch 3 at q = (0, 1/5, 0), ×2, 29 cm⁻¹, 3.9 km/s, 7.5 ps, 5.2%; branch 3 at q = (1/5, 0, −1/5), ×2, 32 cm⁻¹, 3.5 km/s, 6.4 ps, 4.6%; branch 3 at q = (0, 0, 1/5), ×2, 32 cm⁻¹, 3.3 km/s, 7.1 ps, 4.4%; branch 1 at q = (0, 0, 1/5), ×2, 17 cm⁻¹, 1.9 km/s, 14 ps, 3.0%; branch 2 at q = (1/5, 1/5, 0), ×4, 25 cm⁻¹, 2.0 km/s, 7.9 ps, 2.9%; branch 2 at q = (1/5, 0, 0), ×2, 17 cm⁻¹, 2.0 km/s, 12 ps, 2.9%; branch 2 at q = (0, 1/5, 0), ×2, 17 cm⁻¹, 2.5 km/s, 10 ps, 2.9%; branch 2 at q = (0, 1/5, 1/5), ×4, 25 cm⁻¹, 2.0 km/s, 7.5 ps, 2.8%. The modes nearest Γ also stand for the longer waves that the mesh misses, so their shares, and those of the lowest frequencies, depend on the mesh. The four-phonon rates are sampled at random, so the lifetime and share of a mode that is scattered mostly that way can be far off.", "It would be 32% higher without four-phonon scattering, the same with one isotope of each element, and the same by relaxation times, which treat every collision as resisting the flow. Tunnelling between modes gives 56% of it, or 0.38 W/(m K), which is left out of the shares of the heat above. Our own correction for the longest sound waves, which phono3py's mesh samples poorly, gives 9% of the conductivity. In grains of 100 nm, whose walls scatter every phonon, it is 0.65 W/(m K), or 96% as much. That includes 0.38 W/(m K) of tunnelling, which was calculated again with the walls' scattering added to the modes' widths. Of the heat in those grains, tunnelling aside, half is carried below 32 cm⁻¹ and nine tenths below 94, and the lowest three branches carry 67%. With tunnelling, the conductivity within such a grain is 0.50 W/(m K) along a, 0.85 along b and 0.58 along c. Tunnelling isn't calculated again for the mean values without four-phonon scattering and with one isotope of each element, but is held at 0.38 W/(m K).", "By the fitted force constants, the lowest optical mode at Γ is 44 cm⁻¹, moving the atoms mostly along a, with 95% of its kinetic energy on Cs; and the lowest mode of the waves that double the cell, at q = (1/2, 1/2, 1/2), is 34 cm⁻¹, with 96% of its kinetic energy on Cs. Under 40 cm⁻¹ the fit can be off by tens of cm⁻¹, and can hide a weak instability. A mode can be low because its atoms are heavy, so these shares needn't show which atom is held most loosely.", "At 300 K its phonons are strongly damped. Heat then also shifts their frequencies, which is left out, and can change the value by a third or more. The widths and the four-phonon share may be too high, and the conductivity too low, since the crystal has stiff bonds, with phonons up to 2230 cm⁻¹, and where such bonds swing, as in a molecular ion, this method can overstate four-phonon scattering.", "A separate calculation of its harmonic spectrum, by frozen waves, found no imaginary mode at its own wavevectors."]}, "run_times": {"this_property": ["Drawing of randomly displaced supercells: 2 s on 4 vCPUs (AMD EPYC).", "r²SCAN single point, 74 runs: from 6 s (66 atoms, 4 k-points) to 19 s (110 atoms, 4 k-points) on 16 vCPUs (AMD EPYC), summing to 14 min.", "r²SCAN DFPT permittivity and Born charges with their ground state (22 atoms, 32 k-points, further k-points of its own for the field's response): 19 s on 16 vCPUs (AMD EPYC).", "phono3py and FourPhonon, phonon Boltzmann transport with three-phonon scattering and randomly sampled four-phonon processes, after a fit of force constants to given forces (22 atoms, 250 three-phonon q-points): 6.3 min on 16 vCPUs (AMD EPYC).", "Together these used 5.4 vCPU-hours."]}}